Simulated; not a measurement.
{"formula": "BiGa2AlS6", "space_group": "C2/c", "property": "refractive index and optical absorption", "method": {"name": "r²SCAN by independent particles, moved to HSE06's gap, without excitons, local fields, phonons or spin–orbit coupling", "program": "dft", "known_error": "In our tests on 54 crystals with direct gaps over 1.2 eV, it missed the refractive index measured below the gap by 3% on average, while Abbe numbers were about a quarter too high, and absorption near the edge was often only half the measured."}, "notes": ["If p, d or f levels of Bi form a band edge, spin–orbit coupling mixes them, which can brighten a weak or forbidden transition, though not one that parity forbids, and can shrink the spread between polarisations.", "The onsets share the error of HSE06's gap. In our tests on 56 compounds of Tl, Pb or Bi, HSE06 without spin–orbit coupling missed the measured gap by 0.5 eV on average, and was usually too wide.", "The remaining notes are on the crystal's structure and ground state.", "Without spin–orbit coupling, the gap in r²SCAN of a compound of Pb, Bi or Po can be far wider than the real one, as it is in PbTe and Bi₂Te₃.", "With spin–orbit coupling a gap in r²SCAN is usually too narrow, so it needn't be nearer the real one than the gap without."], "caution": "Some of these results are doubtful; see the notes after them.", "values": {"refractive_index_at_long_wavelengths": 2.58, "electronic_permittivity": 6.64, "refractive_index_at_589_nm": 2.79, "refractive_index_at_589_nm_by_polarisation": {"nearly perpendicular to the bc plane": 2.7, "along b": 2.73, "at 7° from c": 2.94}, "birefringence_at_long_wavelengths": 0.208, "birefringence_at_589_nm": 0.243, "abbe_number": null, "onset_of_direct_absorption_at_1_per_μm_eV": 2.8, "onset_above_band_gap_eV": 0.44, "onset_of_direct_absorption_at_10_per_μm_eV": 3.09, "direct_absorption_at_589_nm_per_μm": 0, "efficiency_of_an_ideal_solar_cell_0.5_μm_thick_by_direct_absorption_percent": 7.6}, "structure": {"cell": {"a": 12.524, "b": 11.605, "c": 6.916, "beta": 111.25}, "sites": [["Bi", "4e", 0, 0.1234, 0.25], ["Ga", "8f", 0.174, 0.4332, 0.2008], ["Al", "4e", 0, 0.7997, 0.25], ["S", "8f", 0.118, 0.0722, 0.668], ["S", "8f", 0.1269, 0.2529, 0.059], ["S", "8f", 0.1342, 0.4145, 0.492]], "relaxed_in": "r²SCAN", "starting_structure": "a calculated one from the Alexandria database"}, "ground_state": {"method": "r²SCAN", "program": "dft", "energy_above_hull_meV_per_atom": 107, "magnetic_order": "none"}, "notes_on_the_results": {"notes": ["Every transition is moved up by 0.51 eV, which makes the least direct gap 2.38 eV, as in HSE06. The band gap in HSE06 is 2.36 eV, and without phonons nothing is absorbed between the two.", "The transition across r²SCAN's least direct gap, at Γ, is forbidden or nearly so: its Kane energy 2|p|²/m is under 0.01 eV. The first transition at that point whose mean Kane energy is 1 eV or more lies 1.08 eV higher.", "Direct absorption that is under 1 per μm, but can still matter in a thick piece, begins at the least direct gap of 2.38 eV.", "Some polarisation reaches 1 per μm at 2.67 eV, and at 2.85 eV all of them do, a spread of 0.18 eV. The first polarisation lies nearly perpendicular to the bc plane and the last nearly perpendicular to the ab plane, 76° apart.", "Up to 9 eV, the mean ε₂, smoothed by 0.1 eV, has a peak of 9.1 at 4.7 eV.", "The mean index rises by 0.2202 from 656 to 486 nm, for an Abbe number of 8.1, which doesn't count, since the crystal absorbs at or near those wavelengths.", "Sunlight (AM1.5G) offers 8.0 mA/cm² above the band gap of 2.36 eV, of which a film 500 nm thick on a mirror, with no reflection at its front, absorbs 4.1. With only the radiative loss of a perfect absorber with that gap, a film's efficiency would be 7.6%.", "Spin–orbit coupling, which is left out, narrows the least direct gap by 0.42 eV, and may move the onsets by as much. The absorption at 589 nm could then be much stronger. A solar cell's efficiency could be far from this one."]}, "run_times": {"this_property": ["HSE06 single point with band energies (20 atoms, 24 k-points, bands at 5 k-points): 54 s on 16 vCPUs (Intel Xeon).", "r²SCAN single point with independent-particle optics (20 atoms, 36 k-points, 167 bands, k·p interpolation between the k-points): 2.6 min on 4 vCPUs (Intel Xeon).", "r²SCAN single point with independent-particle optics (20 atoms, 36 k-points, 1 k-point for the optics, 34 empty bands): 46 s on 4 vCPUs (Intel Xeon).", "Together these used 28 vCPU-minutes."]}}